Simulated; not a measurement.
{"formula": "FeIr3", "space_group": "Pm-3m", "property": "plasma frequency and Fermi velocity", "method": {"name": "r²SCAN", "program": "The DFT code and BoltzTraP2 26.3.1", "known_error": "In our tests on 28 metals, its plasma frequencies missed the measured ones by 13% in the median and were mostly too high, most of all in the magnets Fe and FeSn, at 1.7 and 2.6 times the measured."}, "notes": ["BoltzTraP2 interpolated the bands from 2907 irreducible k-points. The sums over the Fermi surface are at 300 K, without spin–orbit coupling, averaged over magnetic domains. The plasma frequency is Drude's, unscreened. All electrons are taken to have one mean free path λ, which isn't calculated. Correlations that make electrons heavier are left out.", "These are the figures of the magnetic order that is given, and can change much with that order.", "The remaining notes are on the crystal's structure and ground state.", "A real form can lie above another if it is made at high pressure or temperature. DFT can also misrank two forms, as r²SCAN puts rutile above anatase, and hcp Co above bcc.", "r²SCAN puts the magnetic metals Cr, Fe and Co too low in energy beside many of their compounds, so one that has been made can seem unstable, most of all where that element is among its competing phases.", "r²SCAN can give a metal moments that are too large, or that the real one lacks, and can choose the wrong order."], "caution": "Some of these results are doubtful; see the notes after them.", "values": {"plasma_frequency_eV": 5.01, "rms_fermi_velocity_1e5_m_per_s": 3.72, "resistivity_times_mean_free_path_1e-16_ohm_m2": 8.42}, "structure": {"cell": {"a": 3.806}, "sites": [["Fe", "1a", 0, 0, 0], ["Ir", "3c", 0, 0.5, 0.5]], "relaxed_in": "r²SCAN", "starting_structure": "a calculated one from the Materials Project"}, "ground_state": {"method": "r²SCAN", "program": "dft", "energy_above_hull_meV_per_atom": 31, "magnetic_order": "antiferromagnetic"}, "notes_on_the_results": {"notes": ["A check of the slopes at some points suggests that the interpolation makes the plasma frequency about 4% too low.", "The remaining notes are on the crystal's structure and ground state.", "Another structure of this formula, one from the Materials Project in space group I4/mmm, lies 16 meV per atom below the crystal.", "In its magnetic order, a distortion strains the crystal by up to 0.6%, which is averaged out in the structure that is given."]}, "run_times": {"this_property": ["r²SCAN single point with band energies, 14 runs (8 atoms, 810 k-points, spin-polarised): from 16 s (bands at 75 k-points) to 52 s (bands at 582 k-points) on 16 vCPUs, summing to 6.9 min.", "BoltzTraP2, band interpolation and Boltzmann transport, 5 runs (8 atoms): from 8 s (18 bands, 75 irreducible k-points) to 82 s (20 bands, 2,907 irreducible k-points) on 4 vCPUs (AMD EPYC), summing to 2.1 min.", "Together these used 2.0 vCPU-hours."]}}